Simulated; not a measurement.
{"formula": "C16H28Cu4I4N4O2S2", "space_group": "P-1", "property": "effective masses", "method": {"name": "r²SCAN+rVV10 without spin–orbit coupling or phonons, as the bare bands' conductivity masses, averaged over each edge's carriers at 300 K", "program": "The DFT code and BoltzTraP2 26.3.1", "known_error": "We have no test on bands as narrow as its holes', whose masses depend strongly on the functional, and whose real carriers often hop as small polarons, while in our tests the electrons' masses of 12 semiconductors were 8% off HSE06's."}, "notes": ["A carrier's mass is the harmonic mean over directions.", "The distance to the next band is the least at one k-point, among the states within 0.1 eV of the edge.", "Spin–orbit coupling on its heavy atoms can change the masses markedly.", "Values are capped at 50 mₑ. A heavier mass is only rough, and the interpolation's noise can make it far too light.", "Coordinates of k are in the reciprocal axes of the conventional cell.", "The remaining notes are on the crystal's structure and ground state.", "r²SCAN binds monovalent Cu in halides too weakly against divalent Cu and the metal, by 0.3 to 0.5 eV for each Cu atom in our tests against measurement. So it makes the real CuCl, CuBr and CuI unstable, and halides with less Cu too stable.", "r²SCAN+rVV10 puts Cu's and Ag's filled d levels too high, so such a compound's gap is typically 0.6 to 1.1 eV too narrow, and can close."], "caution": "Some of these results are doubtful; see the notes after them.", "structure": {"cell": {"a": 7.206, "b": 9.022, "c": 12.456, "alpha": 112.58, "beta": 94.94, "gamma": 103.4}, "sites": [["N", "2i", 0.0323, 0.3667, 0.0237], ["N", "2i", 0.4596, 0.9115, 0.8008], ["H", "2i", 0.0061, 0.3229, 0.8448], ["H", "2i", 0.0622, 0.86, 0.7441], ["H", "2i", 0.0814, 0.4224, 0.26], ["H", "2i", 0.0582, 0.0221, 0.4042], ["H", "2i", 0.1168, 0.0644, 0.1766], ["H", "2i", 0.1963, 0.7883, 0.1164], ["H", "2i", 0.2614, 0.9746, 0.3377], ["H", "2i", 0.2612, 0.5516, 0.1596], ["H", "2i", 0.2681, 0.3545, 0.1932], ["H", "2i", 0.2813, 0.5275, 0.0134], ["H", "2i", 0.2826, 0.1396, 0.9923], ["H", "2i", 0.2976, 0.1036, 0.4923], ["H", "2i", 0.3896, 0.2642, 0.9187], ["H", "2i", 0.4631, 0.7564, 0.9673], ["Cu", "2i", 0.1507, 0.4455, 0.5236], ["Cu", "2i", 0.4425, 0.7039, 0.6671], ["C", "2i", 0.0103, 0.7401, 0.9232], ["C", "2i", 0.086, 0.6686, 0.0887], ["C", "2i", 0.0842, 0.1747, 0.239], ["C", "2i", 0.1142, 0.3128, 0.1962], ["C", "2i", 0.1798, 0.5287, 0.0743], ["C", "2i", 0.2126, 0.0683, 0.4051], ["C", "2i", 0.4117, 0.1798, 0.9592], ["C", "2i", 0.4413, 0.0319, 0.872], ["O", "2i", 0.1423, 0.8726, 0.9705], ["S", "2i", 0.2545, 0.2554, 0.379], ["I", "2i", 0.2191, 0.7229, 0.4953], ["I", "2i", 0.319, 0.4522, 0.7234]], "relaxed_in": "r²SCAN+rVV10", "starting_structure": "a measured one from the Crystallography Open Database"}, "values": {"electron_mass_mₑ": 2.2, "electron_masses_by_direction_mₑ": {"at 16° from c": 1.3, "at 13° from the normal to the bc plane": 2.6, "at 29° from [1−1−1]": 4.5}, "electron_mass_within_layers_mₑ": 1.9, "electron_density_of_states_mass_mₑ": 3.0, "effective_density_of_conduction_states_at_300_K_per_cm3": 1.3e+20, "conduction_bottom_at": "Γ", "distance_to_the_next_conduction_band_eV": 0.11, "hole_mass_mₑ": 8.3, "hole_masses_by_direction_mₑ": {"at 5° from a": 3.0, "at 9° from b": 37, "normal to the ab plane": "over 50"}, "hole_mass_within_layers_mₑ": 6.0, "hole_density_of_states_mass_mₑ": 8.6, "effective_density_of_valence_states_at_300_K_per_cm3": 6.3e+20, "valence_top_at": "zone-boundary point k = (0, 0, 0.5)", "distance_to_the_next_valence_band_eV": 0.0}, "ground_state": {"method": "r²SCAN+rVV10", "program": "dft", "energy_above_hull_meV_per_atom": 180, "magnetic_order": "none"}, "notes_on_the_results": {"notes": ["The valence band comes within 0.02 eV of its top at Γ too.", "Holes, whose edge lies at the zone-boundary point k = (0, 0, 0.5): 3.03 mₑ at 5° from a, 36.9 at 9° from b and 330 normal to the ab plane, with a harmonic mean of 8.34. Within the layers the mass runs from 3.05 mₑ at 2° from a to 140 at 7° from c, with a harmonic mean of 5.97, or 5.75 with the heavier counted as 50. Their band comes within 0.02 eV of that edge at Γ, where the gap counts as direct. Their density-of-states mass, with all bands and valleys, is 8.55 mₑ. At the edge's own wavevector, the next band lies 0.07 eV lower. Among the states within 0.1 eV of the edge, that vertical distance falls to zero.", "With spin–orbit coupling the conduction bottom is at a point near k = (0.08, −0.17, 0), so the electrons' masses may differ from these."]}, "run_times": {"this_property": ["r²SCAN+rVV10 single point with band energies, 6 runs (60 atoms, 18 k-points): from 13 s (bands at 1 k-point) to 2.6 min (bands at 320 k-points) on 16 vCPUs, summing to 7.1 min.", "BoltzTraP2, band interpolation and Boltzmann transport (60 atoms, 7 bands, 572 irreducible k-points): 6 s on 4 vCPUs (AMD EPYC).", "Together these used 1.9 vCPU-hours."]}}